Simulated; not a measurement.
{"formula": "AlTi4Se8", "space_group": "F-43m", "property": "electric field gradients and quadrupole couplings", "method": {"name": "r²SCAN", "program": "dft", "known_error": "In our tests on 74 crystals, none a known magnet or with a U, 83 quadrupole couplings lay typically 10% from the measured ones, but small ones can be far off, and in four salts with nearly degenerate d orbitals Fe's Mössbauer splittings were mostly 1.6 to 3 times too large."}, "notes": ["The gradients are for atoms at rest. Vzz is the tensor's principal value of largest size. A coupling is the size of eQVzz/h, for the isotope's tabulated quadrupole moment Q (Stone, IAEA, INDC(NDS)-0833, 2021). A site's number counts its element's sites in the structure's order.", "The gradients are those of the magnetic state, whose order, uneven filling of the orbitals or slight distortion can give a site a gradient or an asymmetry that the structure's symmetry forbids. Where it makes a site's atoms differ, the largest is given. An NQR line leaves out the hyperfine field of that order, which would split it.", "The remaining notes are on the crystal's structure and ground state.", "r²SCAN can give a metal moments that are too large, or that the real one lacks, and can choose the wrong order."], "caution": "Some of these results are doubtful; see the notes after them.", "structure": {"cell": {"a": 10.492}, "sites": [["Al", "4a", 0, 0, 0], ["Ti", "16e", 0.3895, 0.3895, 0.3895], ["Se", "16e", 0.1326, 0.1326, 0.1326], ["Se", "16e", 0.6266, 0.6266, 0.6266]], "relaxed_in": "r²SCAN", "starting_structure": "a calculated one, made by putting other elements into a structure from the Materials Project or the Crystallography Open Database and relaxing it with the learned potential PET-OMat"}, "values": {"sites": {"Al": {"Vzz_1e21_V_per_m2": -0.01}, "Ti": {"Vzz_1e21_V_per_m2": 1.91, "asymmetry": 0.02, "Vzz_axis": "along ⟨111⟩", "isotope": "49Ti", "quadrupole_coupling_size_MHz": 11.4, "highest_NQR_line_MHz": 2.45}, "Se1": {"Vzz_1e21_V_per_m2": 11.8, "asymmetry": 0.01}, "Se2": {"Vzz_1e21_V_per_m2": -0.14, "asymmetry": 0.38}}}, "ground_state": {"method": "r²SCAN", "program": "dft", "energy_above_hull_meV_per_atom": 0, "magnetic_order": "antiferromagnetic"}, "notes_on_the_results": {"notes": ["Among the atoms of Ti, Vzz lies along 4 different directions.", "At Al, Se1 and Se2, a coarser mesh of k-points may change the gradient by up to a quarter, or by 0.04 × 10²¹ V/m² where it is small.", "At Al the asymmetry comes out as 0.00, and 27Al's coupling and highest NQR line as 0.025 and 0.007 MHz. Only Vzz is given as a value, and it shows only that the gradient is near zero, since in a metal so small a one may be mostly the k-mesh's noise.", "The remaining notes are on the crystal's structure and ground state.", "The ground state's bands, in r²SCAN, touch or overlap only slightly, and that functional can close a real gap."]}, "run_times": {"this_property": ["r²SCAN single point with electric field gradients, 2 runs (26 atoms, spin-polarised): 49 s (96 k-points) and 75 s (245 k-points) on 16 vCPUs (AMD EPYC)."]}}